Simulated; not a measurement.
{"formula": "NiGaS2", "space_group": "P-4m2", "property": "Bader charges", "method": {"name": "r²SCAN, with Bader's analysis of the density", "program": "our DFT code", "known_error": "In our tests on over 100 crystals, our DFT code's and VASP's mean charges of an element differed by 0.01 e in the median, and by about 0.3 e at most, in perchlorates, where our DFT code's match a calculation with all the electrons."}, "notes": ["A Bader charge is not an oxidation state: in a salt it's usually smaller, and in an alloy it also counts how the atoms share the space.", "Our own script averages the atoms' charges, and gives any maximum of the density on a bond between two like atoms of a non-metal or metalloid to those atoms.", "Electrons between the atoms, as in an electride, count as an atom's unless the density has a maximum there.", "The remaining notes are on the crystal's structure and ground state.", "Without a U, r²SCAN can turn an insulating sulfide or selenide with moments into a metal, as r²SCAN did GaV₄S₈ in our tests, though most such metals had no gap in HSE06 either.", "r²SCAN can give a metal moments that are too large, or that the real one lacks, and can choose the wrong order."], "caution": "The crystal's structure or ground state is in some doubt; see the notes after the results.", "structure": {"cell": {"a": 3.644, "c": 5.398}, "sites": [["Ni", "1a", 0, 0, 0], ["Ga", "1c", 0.5, 0.5, 0.5], ["S", "2g", 0, 0.5, 0.239]], "relaxed_in": "r²SCAN", "starting_structure": "a calculated one from the Alexandria database"}, "values": {"mean_charges_e": {"Ni": 0.54, "Ga": 1.25, "S": -0.9}, "mean_basin_volumes_Å3": {"Ni": 13.2, "Ga": 12.6, "S": 22.9}}, "ground_state": {"method": "r²SCAN", "program": "our DFT code", "energy_above_hull_meV_per_atom": 47, "magnetic_order": "ferromagnetic", "kind_of_order_is_decided_in_this_method": false}, "notes_on_the_results": {"notes": ["The remaining notes are on the crystal's structure and ground state.", "The magnetic order is undecided, since an order that lay near or below parallel spins in rougher runs has no final run on this structure.", "A distortion to a lower symmetry shifts atoms by up to 0.09 Å, which is averaged out in the structure that is given."]}, "run_times": {"this_property": ["Our DFT code, r²SCAN single point with Bader charges (16 atoms, 1,024 k-points, spin-polarised): 2.6 min on 16 vCPUs (AMD EPYC)."]}}